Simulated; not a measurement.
{"material": "amorphous Y₈₁Al₁₉ oxide", "nominal_atomic_percent": {"Al": 7.6, "O": 60.0, "Y": 32.4}, "how_its_cells_were_made": "The learned potential PET-MAD-S 1.6 cooled 6 melts of about 100 atoms (starting temperature 3700 to 4200 K) at 81 to 260 K/ps, with its pressure corrected to DFT's, to 45% of their starting temperature, and then to 300 K in a few ps. VASP, in r²SCAN+rVV10 without spin, then relaxed each glass's atoms and volume at 0 K. Springs kept the hot anions from pairing. So fast a quench leaves more disorder than a real glass has, and the composition may really crystallise or unmix.", "cell": "Number 4 of 6. One cell's values scatter about the glass's.", "atoms_in_the_cell": {"Al": 7, "O": 60, "Y": 33}, "structure": {"method": "A learned potential's quench, last relaxed in r²SCAN+rVV10 by our DFT code.", "cubic_cell_side_angstrom": 11.203, "positions_angstrom": {"Al": [[4.52, 8.43, 9.44], [10.3, 1.53, 2.03], [10.6, 4.62, 2.23], [2.32, 3.29, 5.93], [2.59, 9.38, 0.76], [2.56, 0.45, 4.61], [1.09, 0.7, 7.09]], "O": [[4.73, 7.48, 5.34], [1.03, 9.23, 10.77], [1.78, 0.51, 3.07], [0.19, 2.96, 2.26], [2.43, 0.75, 8.16], [4.74, 4.03, 9.84], [3.49, 8.02, 10.96], [1.56, 8.88, 2.16], [6.95, 9.91, 1.93], [3.46, 3.64, 7.18], [2.37, 5.5, 9.99], [10.27, 0.84, 3.66], [4.1, 6.77, 2.51], [8.07, 5.85, 9.59], [11.17, 7.87, 7.63], [6.9, 9.8, 4.76], [4.85, 0.85, 9.4], [1.61, 7.22, 4.33], [6.54, 1.42, 4.11], [4.05, 4.78, 4.79], [7.05, 7.0, 2.37], [9.71, 4.57, 0.75], [0.65, 5.77, 1.78], [7.03, 3.86, 0.36], [9.92, 9.26, 2.22], [6.05, 9.79, 7.85], [3.26, 9.1, 8.45], [6.72, 4.12, 3.88], [4.12, 9.63, 2.01], [8.76, 7.98, 0.14], [4.84, 1.39, 1.87], [7.61, 6.89, 4.95], [7.32, 0.78, 10.95], [1.29, 10.95, 5.64], [11.03, 0.32, 8.22], [2.84, 11.11, 0.25], [9.92, 4.79, 3.81], [5.34, 7.16, 8.4], [7.9, 2.65, 8.82], [11.16, 6.54, 10.22], [10.5, 0.68, 0.49], [6.33, 4.63, 6.74], [5.72, 9.29, 10.47], [5.63, 1.29, 6.91], [9.03, 2.64, 5.58], [9.68, 9.63, 5.1], [8.67, 2.09, 1.91], [8.66, 0.41, 7.09], [3.84, 10.46, 4.88], [3.14, 4.06, 1.59], [5.95, 6.55, 11.03], [8.4, 7.85, 7.62], [2.15, 6.3, 7.29], [0.79, 2.36, 6.5], [8.6, 10.01, 9.43], [10.05, 4.96, 6.79], [1.34, 4.37, 4.94], [10.48, 3.41, 9.53], [3.18, 2.03, 5.01], [1.86, 2.35, 10.7]], "Y": [[5.55, 8.15, 1.22], [0.7, 4.44, 10.84], [7.38, 8.09, 9.52], [4.03, 5.47, 0.08], [8.3, 4.82, 5.39], [2.45, 5.34, 3.23], [1.7, 7.52, 9.12], [4.21, 10.84, 7.36], [1.01, 0.25, 10.19], [8.36, 0.5, 5.01], [3.24, 8.46, 3.81], [10.89, 2.9, 4.56], [6.6, 4.43, 8.97], [8.22, 8.55, 3.51], [7.03, 0.5, 8.62], [6.65, 2.7, 2.23], [2.66, 1.89, 1.56], [11.09, 7.82, 0.86], [9.84, 6.25, 8.53], [3.45, 2.53, 9.1], [5.2, 0.07, 0.12], [5.37, 2.89, 5.53], [8.76, 2.68, 10.91], [5.51, 10.88, 3.41], [9.8, 2.42, 7.7], [9.76, 9.66, 7.47], [8.67, 10.31, 0.44], [6.54, 8.26, 6.39], [0.14, 10.09, 3.67], [7.9, 5.89, 0.63], [5.72, 6.05, 3.91], [4.15, 5.83, 6.88], [0.55, 6.37, 5.96]]}}, "density": {"method": "The volume that VASP's r²SCAN+rVV10 gave after the learned potential's quench.", "known_error": "It was 4% from the measured density (root mean square) in 45 oxide glasses and dense films.", "g_per_cm3": 4.82}, "thermal_conductivity": {"method": "Calculated by the harmonic theory of Allen and Feldman, in r²SCAN+rVV10 without spin, by our plane-wave PAW DFT code. That relaxed the cell's atoms again at its volume, to 0.003 eV/Å, and found its force constants by perturbation theory, at 500 eV and Γ. They were interpolated to 4×4×4 wavevectors, with the long-ranged forces of the Born charges. A mode's diffusivity sums its couplings to the others by the heat flux, and we gave that sum's delta function a Gaussian's standard deviation of 1.1 meV, which is four spacings of the lower half of the modes. The modes have Bose–Einstein statistics, and the structure is frozen at every temperature. Anharmonicity, the long free paths of sound waves, any electrons' heat and a film's interfaces are left out.", "known_error": "It usually reads low, and it failed its check on films. For about 55 bulk oxide glasses at room temperature, it gave a median 0.8 of the measured value, and 0.65 to 1.1 for eight in ten. About a quarter of those were measured as diffusivities, which we multiplied by our own heat capacities. For 19 oxide and nitride films the median was 0.8 too, but that range was 0.5 to 1.6, and it predicted the changes between one laboratory's films no better than assuming none. In–Zn and In–Ga–Zn oxides read 0.45 to 0.75, and no oxide of Hf or Zr could be checked. Other temperatures are nearly unchecked, and the cold values can be much lower still, as Si₃N₄'s was at 100 K.", "cautions": ["Some of these results are doubtful; see the notes after them."], "at_300_k_w_per_m_k": 0.907, "along_x_y_and_z_at_300_k_w_per_m_k": [0.905, 0.888, 0.928], "by_temperature_w_per_m_k": {"100 K": 0.48, "150 K": 0.658, "200 K": 0.776, "250 K": 0.854, "300 K": 0.907, "400 K": 0.97, "500 K": 1.0, "600 K": 1.02}, "notes_on_the_results": {"cautions": ["In this cell, the Bragg reflections are near or over our limit for a glass, so there may be some crystalline order."]}}, "dielectric_response": {"method": "Perturbation theory in r²SCAN+rVV10 by our DFT code, on a shifted 2×2×2 mesh, with the ions' part from the harmonic modes at Γ. One soft mode can dominate that part in a cell.", "known_error": "These weren't themselves checked against measurements. In 356 oxide cells both constants were a median 2% above those of a method in VASP, whose static constant erred by about 25% against measured oxides. That one was 1.6 to 1.8 times too high for five of nine films with much La or Zr, and only 0.4 to 0.6 of the four highest measured constants, those of Nb₂O₅, SrTa₂O₆, LaLuO₃ and a bismuth borate.", "electronic_dielectric_constant": 3.73, "static_dielectric_constant": 16.1, "mean_born_charges_e": {"Al": 2.62, "O": -2.32, "Y": 3.65}}, "notes_on_the_results": {"remarks": ["1 of the 6 melts showed Bragg peaks at first, and ended amorphous only when cooled again, faster."]}, "run_times": ["r²SCAN+rVV10 relaxation, perturbation theory with a field and Allen–Feldman sums in our DFT code (100 atoms): 637 s on 16 vCPUs (AMD EPYC)."]}